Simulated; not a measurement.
{"formula": "SrPtRhO6", "space_group": "P312", "property": "orbital make-up of the electronic states", "method": {"name": "r²SCAN, with Löwdin's projections of the states", "program": "our DFT code", "known_error": "In our tests on 61 crystals, our DFT code and VASP agreed within 0.05 eV on a centre and 1 point on a share nine times in ten, but another choice of orbitals often changes a share by 10 to 60% of itself, and typically moves a centre by 0.1 eV, or by 0.3 for an early metal's d and 0.7 for a metal's p."}, "notes": ["Our DFT code projects the states on free atoms' orbitals, made orthogonal by Löwdin's method, and our own script averages over energy, so counts and shares are approximate.", "A shell's centre is the mean energy of the middle 80% of its filled states, over all its element's atoms, and its marks are the means around their 10% and 90% points. Its count includes its share of the bonds, so a formally empty shell has one too.", "What a shell has below the lowest energy that is counted, as in the 2s bands of N, O and F, is left out, so its count can be short.", "Energies are from the valence-band top, and states are counted down to −12 eV. A shell may have gaps between its marks, so its centre is a mean and needn't be a level. Weight in a distant band can pull a mark far out, and the centre too.", "The shares of the highest filled and the lowest empty state are means over any states that are degenerate with them. Those within 0.3 eV can differ, since a flatter band nearby can outweigh that state.", "The rest of the states lies in shells that aren't named, such as most elements' outer s, or in no orbital, as between the atoms. Most metals' empty p shells aren't projected on, so their neighbours' counts and shares take in part of that weight.", "The empty d shell of Sr is projected on for the shares, and not for the counts.", "The d shell of Sr is wide enough to take in part of the neighbours' states, so its weight in the filled states can be too high.", "These states are calculated without spin–orbit coupling, which would split Pt 5d, and could mix or swap the make-up of the band edges.", "The remaining notes are on the crystal's structure and ground state.", "The ground state's two gaps alone don't show whether spin–orbit coupling has inverted the bands.", "The magnetic orders were compared without spin–orbit coupling, which is strong on Rh, and can change which is lowest.", "r²SCAN can choose the wrong magnetic order, or give one to a crystal that really has none."], "caution": "The crystal's structure or ground state is in some doubt; see the notes after the results.", "structure": {"cell": {"a": 5.207, "c": 5.342}, "sites": [["Sr", "1a", 0, 0, 0], ["Pt", "1d", "1/3", "2/3", 0.5], ["Rh", "1f", "2/3", "1/3", 0.5], ["O", "6l", 0.3732, 0.004, 0.3004]], "relaxed_in": "r²SCAN", "starting_structure": "a calculated one from the Alexandria database"}, "values": {"filled_shells": {"Pt 5d": {"electrons_per_atom": 7.3, "centre_eV": -4.58, "lower_mark_eV": -7.0, "upper_mark_eV": -0.7}, "Rh 4d": {"electrons_per_atom": 6.7, "centre_eV": -4.34, "lower_mark_eV": -7.0, "upper_mark_eV": -0.9}, "O 2p": {"electrons_per_atom": 4.8, "centre_eV": -3.49, "lower_mark_eV": -6.6, "upper_mark_eV": -0.9}}, "shares_within_0.3_eV_of_the_valence_band_top_percent": {"O 2p": 62, "Pt 5d": 21, "Rh 4d": 14, "Sr 4d": 1, "the rest": 2}, "shares_within_0.3_eV_of_the_conduction_band_bottom_percent": {"O 2p": 50, "Rh 4d": 34, "Pt 5d": 11, "Sr 4d": 2, "the rest": 3}, "shares_of_the_highest_filled_state_percent": {"O 2p": 64, "Pt 5d": 17, "Rh 4d": 16, "Sr 4d": 1, "the rest": 2}, "shares_of_the_lowest_empty_state_percent": {"O 2p": 45, "Rh 4d": 33, "Pt 5d": 13, "Sr 4d": 4, "the rest": 5}}, "ground_state": {"method": "r²SCAN", "program": "our DFT code", "energy_above_hull_meV_per_atom": 47, "magnetic_order": "antiferromagnetic"}, "notes_on_the_results": {"notes": ["The remaining notes are on the crystal's structure and ground state.", "Without a U, the gap in r²SCAN of a compound with moments on an open d shell can be several times too narrow."]}, "run_times": {"this_property": ["Our DFT code, r²SCAN single point with density of states, 2 runs (18 atoms, 147 k-points, 864-point k-mesh for the density of states, spin-polarised): 50 s each on 16 vCPUs (AMD EPYC).", "Of these, the runs added for the analysis of the shells (methods run: r²SCAN) used 13 vCPU-minutes.", "Of these, the runs added for the analysis of the band edges (methods run: r²SCAN) used 13 vCPU-minutes.", "A calculation may also rest on runs that weren't added for it."]}}